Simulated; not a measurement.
{"formula": "YbFeO3", "space_group": "Pnma", "property": "relaxed structure and ground state", "method": {"name": "PBEsol", "program": "dft", "in_general": "The crystal is relaxed with density functional theory in a plane-wave PAW code, using PBEsol, a GGA functional, with spin. DFT starts from a learned potential's guess (PET-MAD or PET-OMat) where that lies near the starting structure, and from the starting structure too where the guess goes far. A few collinear magnetic orders are tried wherever a moment survives, and the relaxation keeps the starting symmetry unless such an order lowers it. All this is at 0 K, for perfectly ordered crystals, without zero-point energy, spin–orbit coupling, a Hubbard U or long-range dispersion forces.", "caveats": ["PBEsol puts Yb's filled 4f levels too high, which narrows the gap of a compound of divalent Yb or closes it, and its volume can be 10% too small.", "The ground state's runs didn't search the filling of the open d or f shell, so a state of lower energy, perhaps with a gap, may have been missed."]}, "notes": ["PBEsol puts Yb's filled 4f levels too high, which narrows the gap of a compound of divalent Yb or closes it, and its volume can be 10% too small."], "values": {"volume_Å3_per_atom": 10.23, "density_g_per_cm3": 8.99, "formation_energy_eV_per_atom": -2.254, "band_gap_eV": 0.0, "magnetic_order": "ferromagnetic", "net_spin_moment_μB_per_formula_unit": 3.47, "largest_atomic_spin_moment_μB": 2.33}, "structure": {"cell": {"a": 5.411, "b": 7.348, "c": 5.146}, "sites": [["Yb", "4c", 0.0665, 0.25, 0.482], ["Fe", "4a", 0, 0, 0], ["O", "4c", 0.4783, 0.25, 0.591], ["O", "8d", 0.2027, 0.5471, 0.6989]], "relaxed_in": "PBEsol", "starting_structure": "a measured one from the Crystallography Open Database", "before_relaxation": {"space_group": "Pnma", "cell": {"a": 5.557, "b": 7.57, "c": 5.233}, "sites": [["Yb", "4c", 0.0708, 0.25, 0.4806], ["Fe", "4a", 0, 0, 0], ["O", "4c", 0.4537, 0.25, 0.6169], ["O", "8d", 0.1923, 0.5599, 0.6886]]}}, "measured": ["Measured at an unlisted temperature: a = 5.557 Å, b = 7.570 Å and c = 5.233 Å (Marezio et al., Acta Crystallographica B 26, 2008, 1970; COD 2107089). The relaxed volume is 7.0% smaller. In the measured cell, the relaxed fractional coordinates put every atom within 0.20 Å of its measured place."], "notes_on_the_results": {"notes": ["Relaxed YbFeO₃: space group Pnma, 20 atoms in the primitive cell, 10.23 Å³ per atom, 8.99 g/cm³", "Neighbours: Yb has 8 O at 2.25 to 2.56 Å [1 more O at 2.99 Å]. Fe has 6 O (2 at 1.90, 2 at 1.93 and 2 at 1.94 Å) [FeO₆ octahedron]. O1 has 2 Fe at 1.90 Å (151° apart) and 2 Yb at 2.25 and 2.30 Å. O2 has 2 Fe at 1.93 and 1.94 Å (150° apart) and 3 Yb (1 at 2.28, 1 at 2.43 and 1 at 2.56 Å). The shortest Yb–Fe distance is 2.98 Å, Yb–Yb 3.61 Å and Fe–Fe 3.67 Å.", "Formation energy: −2.254 eV per atom, from fcc Yb (space group Fm-3m), hcp Fe (space group P6_3/mmc, antiferromagnetic in PBEsol, unlike the real metal; PBEsol puts this form 37 meV per atom lower than bcc Fe) and O₂ molecules.", "Magnetism: ferromagnetic, with a net moment of 3.47 μB per formula unit (μ₀M = 0.790 T). The pairs of Fe spins that O bridges at over 140° are Fe–O–Fe at 3.67 Å (151°) and 3.73 Å (150°). The moments within atomic spheres, whose radii are about 0.4 of each atom's shortest bond and so grow with it, are Yb 0.55, Fe 2.33, O1 0.11, O2 0.11 μB.", "This is the lowest state found from 19 collinear starts. On the structure relaxed from parallel spins, rougher runs with fewer k-points give the states these energies in meV per Yb or Fe atom, by the share of Fe–Fe pairs that are opposed: parallel, 0; none at 3.67 Å, half at 3.73 Å and none at 5.41 Å, +23; none at 3.67 Å, half at 3.73 Å and all at 5.41 Å (0.4 μB on Yb), +33; half at 3.67 Å, half at 3.73 Å and none at 5.41 Å (0.4 μB on Yb), +36; all at 3.67 Å, all at 3.73 Å and none at 5.41 Å (0.3 μB on Yb), +69. With each relaxed and with the full k-points, the best other state of short period lies 29 meV per Yb or Fe atom higher. An order that turns over less often, as with two layers up and two down, or unevenly, as with one spin in four, lies closer to parallel spins, at +16.0 meV per Yb or Fe atom with the full k-points, but isn't counted as the best other state. The list leaves out further states, from +36 up.", "Band gap (PBEsol): none, so it is a metal. The density of states at the Fermi level, averaged over about 0.1 eV, is 1.18 per eV per atom. Its spin polarisation is 76%, in favour of the minority spin."]}, "run_times": {"this_calculation": ["PBEsol single point, 15 runs (20 atoms): from 12 s (96 k-points, light settings) to 5.2 min (90 k-points, spin-polarised, light settings) on 4 vCPUs, summing to 34 min.", "PBEsol single point, 10 runs (spin-polarised): from 31 s (20 atoms, 96 k-points, light settings) to 9.0 min (40 atoms, 240 k-points) on 16 vCPUs, summing to 23 min.", "PBEsol single point (40 atoms, 240 k-points, spin-polarised): 47 min on 32 vCPUs (Intel Xeon).", "PBEsol relaxation, 4 runs (spin-polarised): from 93 s (20 atoms, 200 k-points, 7 steps) to 15 min (40 atoms, 96 k-points, 11 steps) on 16 vCPUs, summing to 39 min.", "PBEsol relaxation (40 atoms, 96 k-points, spin-polarised, 8 steps): 34 min on 32 vCPUs (AMD EPYC).", "PBEsol single point, with its SCF unconverged (20 atoms, 90 k-points, spin-polarised, light settings): 3.2 min on 4 vCPUs (Intel Xeon).", "PBEsol single point, with its SCF unconverged (40 atoms, 240 k-points, spin-polarised): 11 min on 16 vCPUs (AMD EPYC).", "PBEsol relaxation, with its SCF unconverged (40 atoms, 96 k-points, spin-polarised): 4.3 min on 16 vCPUs (AMD EPYC).", "PBEsol single point with band energies (20 atoms, 480 k-points, bands at 209 k-points, spin-polarised): 96 s on 16 vCPUs (AMD EPYC).", "Together these used 67 vCPU-hours."]}}